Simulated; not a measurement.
{"formula": "Sr2NdTaO6", "space_group": "P2_1/c", "property": "point defect", "of": {"defect": "N on O's site", "site": ["O", "4e", 0.3732, 0.2729, 0.555]}, "method": {"name": "HSE06 supercell at one k-point, with the atoms held where r²SCAN left them after a search in PBEsol, and corrected for its size", "program": "VASP 6.6.1, with our DFT code for the band gap and the permittivities, and pydefect 0.10.1 for the correction"}, "notes": ["Only the nearest neighbours are listed, so longer bonds may be left out.", "In such a compound of Ta, HSE06's gap may be too wide as well as too narrow, and the levels' depths err with it.", "The remaining notes are on the crystal's structure and ground state.", "Nd is calculated as trivalent, with its 4f electrons held in the core, so their moment and levels are left out. Its PAW file is pslibrary's, regenerated with an added f projector that was set by agreement with VASP.", "The gap in r²SCAN is usually too narrow, but the 4f levels that are left out, above all Pr's and Tb's, can really lie inside a wide gap, and make the real one narrower still.", "The ground state's values with spin–orbit coupling are our DFT code's without it, plus the changes that VASP finds in r²SCAN, since our DFT code can't add it with our PAW files that hold 4f electrons in the core."], "caution": "Some of these results are doubtful; see the notes after them.", "values": {"host_band_gap_eV": 5.27, "stable_charges": null, "transition_levels": [{"charges": "+3/+2", "above_valence_band_eV": 1.3, "below_conduction_band_eV": 3.97}, {"charges": "+2/0", "above_valence_band_eV": null, "below_conduction_band_eV": null}, {"charges": "0/-1", "above_valence_band_eV": 2.1, "below_conduction_band_eV": 3.17}]}, "structure": {"cell": {"a": 5.871, "b": 6.015, "c": 10.203, "beta": 124.82}, "sites": [["Sr", "4e", 0.2604, 0.0443, 0.7487], ["Nd", "2a", 0, 0, 0], ["Ta", "2d", 0.5, 0, 0.5], ["O", "4e", 0.1772, 0.0352, 0.2722], ["O", "4e", 0.2735, 0.6863, 0.0469], ["O", "4e", 0.3732, 0.2729, 0.555]], "relaxed_in": "r²SCAN", "starting_structure": "a measured one from the Crystallography Open Database"}, "ground_state": {"method": "r²SCAN", "program": "our DFT code", "energy_above_hull_meV_per_atom": 0, "magnetic_order_without_4f_moments": "none"}, "notes_on_the_results": {"notes": ["Charges from +3 to −1 were calculated, in a supercell of 80 atoms whose images lie 11.7 Å apart. There, at one mean-value k-point, away from Γ, VASP relaxed 22 defect structures with PBEsol, and then, with r²SCAN, the best at each charge that the defect held. A relaxation stops, often at its first step in the second functional, once it is predicted to gain under 4 meV more in the first or 8 meV in the second, and that gain is counted. One that runs out of steps may have up to 50 meV left. The size correction (after Kumagai and Oba) uses a static permittivity of 27 to 36 by axis. Of three sites it is on the one that is lowest at a charge of −1, by 0.02 and 0.07 eV in PBEsol. Its other charges were started only there, and on another site its levels may differ.", "VASP then ran HSE06 on five of the defect's structures and on the perfect cell, with the atoms held. Those are the states that were stable in r²SCAN or might become so, and the hybrid hasn't tested any other charge. The valence-band top is the perfect cell's highest level, moved by r²SCAN's step from its k-point to the true top, and the gap of 5.3 eV is HSE06's by our DFT code. These values leave out spin–orbit coupling, which narrows the ground state's gap by 0.06 eV. The 4f electrons of Nd are held in the core, so any band edge, level or trapping that they would bring is left out.", "The study in r²SCAN has these doubts. The closed shell at a charge of +1 came out unstable beside a stable open one, from whose structure it wasn't started. So a lower form or spin of it may have been missed, and its energy and levels aren't settled. The hybrid ran only on its structures, so a level beside a charge of +1 isn't settled here either.", "As the Fermi level rises through the gap, the defect's charge seems to go from +3 to +2, then 0, then −1. (+3/+2) lies 1.30 eV above the valence-band top and 3.97 eV below the conduction-band bottom. (+2/0) isn't settled, and came out 2.04 eV above the valence-band top and 3.23 eV below the conduction-band bottom. It takes more than one electron at once, but there the charge +1 lies 0.03 eV higher, so near that a negative U isn't shown. (0/−1) lies 2.10 eV above the valence-band top and 3.17 eV below the conduction-band bottom.", "Counting from the valence-band top, the study from r²SCAN's energies, in the same gap, has (+3/+2) at 1.14 eV; (+2/0) at 1.90 eV; (0/−1) at 2.16 eV. Not all of that study's levels are settled.", "At a charge of −1, it has 1 Ta at 1.91 Å, 1 Nd at 2.34 Å and 1 Sr at 2.54 Å, where O had 1 Ta at 2.01 Å, 1 Nd at 2.36 Å and 1 Sr at 2.53 Å. At a charge of 0, with one unpaired electron and 73% of the atoms' spin on one N, it has 1 Ta at 2.07 Å, 1 Nd at 2.44 Å and 1 Sr at 2.58 Å, where O had 1 Ta at 2.01 Å, 1 Nd at 2.36 Å and 1 Sr at 2.53 Å. At a charge of +2, with one unpaired electron and 64% of the atoms' spin on one N, it has 1 O at 1.39 Å and 1 Ta at 2.11 Å, where O had 1 Ta at 2.01 Å, 1 Nd at 2.36 Å and 1 Sr at 2.53 Å (of which 1 Sr is now 3.67 Å away and 1 Nd is now 2.62 Å away), and lies 1.1 Å off the site. At a charge of +3, it has 2 O at 1.46 to 1.50 Å and 1 Ta at 2.07 Å, where O had 1 Ta at 2.01 Å, 1 Nd at 2.36 Å and 1 Sr at 2.53 Å (of which 1 Sr is now 4.01 Å away and 1 Nd is now 2.76 Å away), and lies 1.3 Å off the site.", "In r²SCAN another spin lay about as low at a charge of +3. The hybrid wasn't run with that spin, so such a charge may be more stable than it seems here."], "on_the_method": {"known_error": "Only two deep acceptors' levels were checked, which were 0.06 and 0.13 eV deeper than measured."}}, "run_times": {"this_property": ["Our DFT code, r²SCAN single point (20 atoms, 36 k-points): 9 s on 4 vCPUs (Intel Xeon 6975P-C).", "Our DFT code, HSE06 single point with band energies (20 atoms, 24 k-points, bands at 4 k-points): 97 s on 16 vCPUs (AMD EPYC).", "Our DFT code, r²SCAN single point with band energies (20 atoms, 64 k-points, bands at 4 k-points): 29 s on 4 vCPUs (AMD EPYC).", "Our DFT code, r²SCAN DFPT Γ-point phonons, permittivity and Born charges with their ground state (20 atoms, 36 k-points, 144-point k-mesh for the field's response in a reduced basis): 9.6 min on 16 vCPUs (AMD EPYC).", "pydefect, finite-size charge corrections, 28 runs: 1 to 4 s each on 4 vCPUs (AMD EPYC), summing to 69 s.", "Its runs, timed or not, include those on the perfect crystal, and the semilocal search for the defect's structures."]}}